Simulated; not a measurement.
{"formula": "Cs3Cr2Cl9", "space_group": "P6_3/mmc", "property": "infrared spectrum", "method": {"name": "r²SCAN+U+rVV10 (U = 1 eV on Cr), from the harmonic vibrations at Γ and the Born charges, with those charges from Berry phases, and with the electronic permittivity in HSE06", "program": "dft", "known_error": "In our tests of r²SCAN on 200 measured infrared and Raman lines of 41 crystals, half of the frequencies were within 1.6% and nine in ten within 7%, soft ones worst, but no intensity was compared with a measurement; none of those tests was on a magnet."}, "notes": ["In our tests HSE06's electronic permittivity was 5% below the measured one in MnO, and 7 to 25% below PBEsol+U's in four oxides.", "By symmetry, the optical modes are 5A1g + 6E1g + 8E2g, seen in Raman spectra alone; 5A2u + 7E1u, seen in infrared spectra alone; and A1u + 2A2g + 6B1g + 2B1u + B2g + 5B2u + 6E2u, seen in neither.", "Only a few kinds of bond are examined in naming a mode's motion, so it may also stretch others.", "The magnetic order has less symmetry than the atoms, and the modes are averaged over its domains, so any splitting that it causes is left out.", "The lines are at their harmonic, transverse frequencies. Stability away from Γ wasn't calculated. Intensities are areas, averaged over directions and for a mole of the formula as it's written. A relative one has the largest as 100, and is null where symmetry forbids the line. Brackets give the direction of the field that is absorbed. Only the main shares of the kinetic energy are given.", "The remaining notes are on the crystal's structure and ground state.", "In our tests on five chlorides and bromides, the gap in r²SCAN with a U was up to 1.5 eV too narrow.", "r²SCAN+U+rVV10 can choose the wrong magnetic order, or give one to a crystal that really has none."], "structure": {"cell": {"a": 7.155, "c": 17.73}, "sites": [["Cs", "2b", 0, 0, 0.25], ["Cs", "4f", "1/3", "2/3", 0.0771], ["Cr", "4f", "1/3", "2/3", 0.661], ["Cl", "6h", 0.5159, 0.0318, 0.25], ["Cl", "12k", 0.1776, 0.3552, 0.5914]], "relaxed_in": "r²SCAN+U+rVV10 (U = 1 eV on Cr)", "starting_structure": "a measured one from the Crystallography Open Database"}, "values": {"infrared_active_lines": 12, "strongest_line_cm-1": 354, "its_intensity_km_per_mol": 651, "total_intensity_km_per_mol": 1467, "highest_polar_longitudinal_frequency_cm-1": 374, "lines": [{"frequency_cm-1": 26, "symmetry": "E2g", "relative_intensity": null, "raman_active": true, "kinetic_energy": "Cs 46%, Cl 40%"}, {"frequency_cm-1": 31, "symmetry": "E2u", "relative_intensity": null, "raman_active": false, "kinetic_energy": "Cs 65%, Cl 31%"}, {"frequency_cm-1": 40, "symmetry": "B1g", "relative_intensity": null, "raman_active": false, "kinetic_energy": "Cs 60%, Cl 31%"}, {"frequency_cm-1": 48, "symmetry": "E1g", "relative_intensity": null, "raman_active": true, "kinetic_energy": "Cs 74%, Cl 22%"}, {"frequency_cm-1": 55, "symmetry": "A1g", "relative_intensity": null, "raman_active": true, "kinetic_energy": "Cs 98%"}, {"frequency_cm-1": 56, "symmetry": "E1u (⊥ c)", "relative_intensity": 1, "raman_active": false, "kinetic_energy": "Cs 90%"}, {"frequency_cm-1": 57, "symmetry": "E2g", "relative_intensity": null, "raman_active": true, "kinetic_energy": "Cs 96%"}, {"frequency_cm-1": 58, "symmetry": "B1g", "relative_intensity": null, "raman_active": false, "kinetic_energy": "Cs 98%"}, {"frequency_cm-1": 59, "symmetry": "B2u", "relative_intensity": null, "raman_active": false, "kinetic_energy": "Cs 95%"}, {"frequency_cm-1": 61, "symmetry": "A2u (∥ c)", "relative_intensity": 0, "raman_active": false, "kinetic_energy": "Cs 100%"}, {"frequency_cm-1": 72, "symmetry": "A2u (∥ c)", "relative_intensity": 10, "raman_active": false, "kinetic_energy": "Cs 51%, Cl 35%"}, {"frequency_cm-1": 75, "symmetry": "E1g", "relative_intensity": null, "raman_active": true, "kinetic_energy": "Cl 66%, Cs 23%", "motion": "turns Cr₂Cl₉ groups"}, {"frequency_cm-1": 75, "symmetry": "B1g", "relative_intensity": null, "raman_active": false, "kinetic_energy": "Cs 40%, Cl 38%, Cr 22%", "motion": "shifts Cr₂Cl₉ groups"}, {"frequency_cm-1": 79, "symmetry": "E1u (⊥ c)", "relative_intensity": 20, "raman_active": false, "kinetic_energy": "Cs 54%, Cl 32%"}, {"frequency_cm-1": 79, "symmetry": "E2g", "relative_intensity": null, "raman_active": true, "kinetic_energy": "Cs 55%, Cl 32%"}, {"frequency_cm-1": 80, "symmetry": "A2g", "relative_intensity": null, "raman_active": false, "kinetic_energy": "Cl 100%", "motion": "turns Cr₂Cl₉ groups"}, {"frequency_cm-1": 83, "symmetry": "E2u", "relative_intensity": null, "raman_active": false, "kinetic_energy": "Cl 55%, Cs 34%", "motion": "turns Cr₂Cl₉ groups"}, {"frequency_cm-1": 83, "symmetry": "B1u", "relative_intensity": null, "raman_active": false, "kinetic_energy": "Cl 100%", "motion": "turns Cr₂Cl₉ groups"}, {"frequency_cm-1": 104, "symmetry": "B2g", "relative_intensity": null, "raman_active": false, "kinetic_energy": "Cl 100%", "motion": "bends Cr₂Cl₉ groups"}, {"frequency_cm-1": 106, "symmetry": "E2g", "relative_intensity": null, "raman_active": true, "kinetic_energy": "Cl 99%", "motion": "bends Cr₂Cl₉ groups"}, {"frequency_cm-1": 107, "symmetry": "A1u", "relative_intensity": null, "raman_active": false, "kinetic_energy": "Cl 100%", "motion": "bends Cr₂Cl₉ groups"}, {"frequency_cm-1": 110, "symmetry": "E1u (⊥ c)", "relative_intensity": 3, "raman_active": false, "kinetic_energy": "Cl 95%", "motion": "bends Cr₂Cl₉ groups"}, {"frequency_cm-1": 136, "symmetry": "A1g", "relative_intensity": null, "raman_active": true, "kinetic_energy": "Cl 78%, Cr 20%", "motion": "bends Cr₂Cl₉ groups"}, {"frequency_cm-1": 136, "symmetry": "B2u", "relative_intensity": null, "raman_active": false, "kinetic_energy": "Cl 73%, Cr 22%", "motion": "bends Cr₂Cl₉ groups"}, {"frequency_cm-1": 142, "symmetry": "A2g", "relative_intensity": null, "raman_active": false, "kinetic_energy": "Cl 100%", "motion": "bends Cr₂Cl₉ groups"}, {"frequency_cm-1": 143, "symmetry": "B1u", "relative_intensity": null, "raman_active": false, "kinetic_energy": "Cl 100%", "motion": "bends Cr₂Cl₉ groups"}, {"frequency_cm-1": 145, "symmetry": "E2u", "relative_intensity": null, "raman_active": false, "kinetic_energy": "Cl 92%", "motion": "bends Cr₂Cl₉ groups"}, {"frequency_cm-1": 146, "symmetry": "E1g", "relative_intensity": null, "raman_active": true, "kinetic_energy": "Cl 88%", "motion": "bends Cr₂Cl₉ groups"}, {"frequency_cm-1": 159, "symmetry": "E1u (⊥ c)", "relative_intensity": 0, "raman_active": false, "kinetic_energy": "Cl 97%", "motion": "bends Cr₂Cl₉ groups"}, {"frequency_cm-1": 161, "symmetry": "E2g", "relative_intensity": null, "raman_active": true, "kinetic_energy": "Cl 96%", "motion": "bends Cr₂Cl₉ groups"}, {"frequency_cm-1": 172, "symmetry": "E1g", "relative_intensity": null, "raman_active": true, "kinetic_energy": "Cl 75%, Cr 24%", "motion": "bends Cr₂Cl₉ groups"}, {"frequency_cm-1": 173, "symmetry": "E2u", "relative_intensity": null, "raman_active": false, "kinetic_energy": "Cl 72%, Cr 27%", "motion": "bends Cr₂Cl₉ groups"}, {"frequency_cm-1": 184, "symmetry": "A2u (∥ c)", "relative_intensity": 3, "raman_active": false, "kinetic_energy": "Cl 92%", "motion": "bends Cr₂Cl₉ groups"}, {"frequency_cm-1": 185, "symmetry": "B1g", "relative_intensity": null, "raman_active": false, "kinetic_energy": "Cl 94%", "motion": "bends Cr₂Cl₉ groups"}, {"frequency_cm-1": 194, "symmetry": "E2g", "relative_intensity": null, "raman_active": true, "kinetic_energy": "Cl 93%", "motion": "bends Cr₂Cl₉ groups"}, {"frequency_cm-1": 194, "symmetry": "E1u (⊥ c)", "relative_intensity": 1, "raman_active": false, "kinetic_energy": "Cl 93%", "motion": "bends Cr₂Cl₉ groups"}, {"frequency_cm-1": 197, "symmetry": "E1g", "relative_intensity": null, "raman_active": true, "kinetic_energy": "Cl 100%", "motion": "stretches Cr–Cl antisymmetrically"}, {"frequency_cm-1": 197, "symmetry": "E2u", "relative_intensity": null, "raman_active": false, "kinetic_energy": "Cl 100%", "motion": "stretches Cr–Cl antisymmetrically"}, {"frequency_cm-1": 199, "symmetry": "B2u", "relative_intensity": null, "raman_active": false, "kinetic_energy": "Cl 81%, Cr 19%", "motion": "bends Cr₂Cl₉ groups"}, {"frequency_cm-1": 200, "symmetry": "A1g", "relative_intensity": null, "raman_active": true, "kinetic_energy": "Cl 79%, Cr 21%", "motion": "bends Cr₂Cl₉ groups"}, {"frequency_cm-1": 234, "symmetry": "E2g", "relative_intensity": null, "raman_active": true, "kinetic_energy": "Cl 96%", "motion": "stretches Cr–Cl"}, {"frequency_cm-1": 235, "symmetry": "E1u (⊥ c)", "relative_intensity": 4, "raman_active": false, "kinetic_energy": "Cl 95%", "motion": "stretches Cr–Cl"}, {"frequency_cm-1": 258, "symmetry": "A2u (∥ c)", "relative_intensity": 23, "raman_active": false, "kinetic_energy": "Cl 76%, Cr 24%", "motion": "stretches Cr–Cl"}, {"frequency_cm-1": 267, "symmetry": "B1g", "relative_intensity": null, "raman_active": false, "kinetic_energy": "Cl 86%", "motion": "stretches Cr–Cl"}, {"frequency_cm-1": 279, "symmetry": "A1g", "relative_intensity": null, "raman_active": true, "kinetic_energy": "Cl 94%", "motion": "stretches Cr–Cl symmetrically"}, {"frequency_cm-1": 279, "symmetry": "B2u", "relative_intensity": null, "raman_active": false, "kinetic_energy": "Cl 95%", "motion": "stretches Cr–Cl symmetrically"}, {"frequency_cm-1": 329, "symmetry": "E1g", "relative_intensity": null, "raman_active": true, "kinetic_energy": "Cr 51%, Cl 49%", "motion": "stretches Cr–Cl antisymmetrically"}, {"frequency_cm-1": 332, "symmetry": "A2u (∥ c)", "relative_intensity": 59, "raman_active": false, "kinetic_energy": "Cl 58%, Cr 42%", "motion": "stretches Cr–Cl"}, {"frequency_cm-1": 335, "symmetry": "E2u", "relative_intensity": null, "raman_active": false, "kinetic_energy": "Cl 50%, Cr 50%", "motion": "stretches Cr–Cl antisymmetrically"}, {"frequency_cm-1": 349, "symmetry": "E2g", "relative_intensity": null, "raman_active": true, "kinetic_energy": "Cr 60%, Cl 40%", "motion": "stretches Cr–Cl"}, {"frequency_cm-1": 354, "symmetry": "E1u (⊥ c)", "relative_intensity": 100, "raman_active": false, "kinetic_energy": "Cr 59%, Cl 41%", "motion": "stretches Cr–Cl"}, {"frequency_cm-1": 358, "symmetry": "B1g", "relative_intensity": null, "raman_active": false, "kinetic_energy": "Cl 50%, Cr 49%", "motion": "stretches Cr–Cl"}, {"frequency_cm-1": 365, "symmetry": "A1g", "relative_intensity": null, "raman_active": true, "kinetic_energy": "Cr 52%, Cl 48%", "motion": "stretches Cr–Cl symmetrically"}, {"frequency_cm-1": 365, "symmetry": "B2u", "relative_intensity": null, "raman_active": false, "kinetic_energy": "Cr 53%, Cl 47%", "motion": "stretches Cr–Cl symmetrically"}]}, "ground_state": {"method": "r²SCAN+U+rVV10", "program": "dft", "energy_above_hull_meV_per_atom": 0, "magnetic_order": "antiferromagnetic"}, "notes_on_the_results": {"notes": ["The Born charges, as means over directions and each element's atoms, are 1.35 for Cs, 2.24 for Cr and −0.95 for Cl. A line's dipole needn't follow from the mean Born charges, since their principal values run from −1.46 to −0.47 for Cl."]}, "run_times": {"this_property": ["r²SCAN+U+rVV10 finite-difference Γ-point phonons with their ground state (56 atoms, 12 k-points, spin-polarised): 21 min on 16 vCPUs (AMD EPYC).", "r²SCAN+U+rVV10 single point with Berry-phase polarisation, 29 runs (56 atoms, 24 k-points, spin-polarised): 34 s to 2.3 min each on 16 vCPUs, summing to 50 min.", "HSE06 single point (56 atoms, 4 k-points, spin-polarised): 2.0 min on 16 vCPUs (AMD EPYC).", "HSE06 DFPT permittivity and Born charges with their ground state (56 atoms, 4 k-points, further k-points of its own for the field's response, spin-polarised): 17 min on 32 vCPUs (AMD EPYC).", "Together these used 29 vCPU-hours."]}}